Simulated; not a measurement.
{"formula": "Mn3Al9Si", "space_group": "P6_3/mmc", "property": "dilute substitutional solute", "of": {"solute": "Ga"}, "method": {"name": "r²SCAN supercell, relaxed in a fixed cell and corrected for its strain", "program": "dft", "known_error": "In pure non-magnetic metals, plain r²SCAN missed 22 measured heats of solution by 0.13 eV on average and up to 0.5, 32 changes of volume by 0.6 Å³ and up to 3.8, with transition metals' the worst, and 18 bindings with a vacancy by 0.07 eV and up to 0.2, and all three heats at saturation were 0.3 to 0.7 eV too high; no compound was checked; no magnet was checked in this functional."}, "notes": ["One atom of Ga took the place of one of Al or Si or Mn in a ferromagnetic supercell of 78 atoms that repeats every 10.7 Å, and the atoms were relaxed in the fixed cell. Each of four unlike sites was calculated.", "An element's sites are numbered in the order in which the structure lists them.", "The remaining notes are on the crystal's structure and ground state.", "r²SCAN can give a metal moments that are too large, or that the real one lacks, and can choose the wrong order."], "values": {"replaces": "Al", "site": ["Al", "6h", 0.4574, 0.9148, 0.25], "heat_of_solution_from_its_element_eV": 0.01, "chemical_potential_of_the_replaced_atom_for_that_heat_from_its_element_eV": -0.12, "heat_of_solution_at_saturation_eV": 0.05, "change_of_volume_Å3_per_solute_atom": -0.2}, "structure": {"cell": {"a": 7.47, "c": 7.677}, "sites": [["Mn", "6h", 0.1166, 0.2332, 0.25], ["Al", "6h", 0.4574, 0.9148, 0.25], ["Al", "12k", 0.2026, 0.4052, 0.562], ["Si", "2a", 0, 0, 0]], "relaxed_in": "r²SCAN", "starting_structure": "a calculated one from the Materials Project"}, "ground_state": {"method": "r²SCAN", "program": "dft", "energy_above_hull_meV_per_atom": 0, "magnetic_order": "ferromagnetic"}, "notes_on_the_results": {"notes": ["Its heat of solution on Al1 is 0.01 eV, counted from α-Ga (space group Cmce). That is for the growth of the host that favours the solute most, with a chemical potential, counted from the element at 0 K, of −0.12 eV for Al, in equilibrium with solid MnAlSi from our own calculations and solid Mn₃Al₅ from Alexandria. The heat would be 0.21 eV on Al2, 0.24 eV on Si and 1.04 eV on Mn, in the growth that favours each. So those differences needn't be site preferences. The Ga prefers the site of Al1 to that of Si by 0.32 eV where the host is grown poorest in Al, the site of Al1 to that of Si by 0.21 eV where it is poorest in Si, and the site of Al1 to that of Si by 0.48 eV where it is poorest in Mn. At saturation the heat on Al1 is 0.05 eV, with chemical potentials, counted from the elements at 0 K, of 0.00 eV for Ga and −0.09 eV for Al, in equilibrium with solid MnAlSi from our own calculations and solid MnGa₄ from the Materials Project. That heat depends on how stable solid MnAlSi really is, for which only a predicted structure was used. The higher the heat at saturation, the less dissolves.", "With the Ga on Al1, relaxing moves the nearest atoms: 2 Mn by 0.01 Å inwards; 10 Al by 0.01 Å outwards on average. The Ga ends 0.03 Å off the site, and as nearest neighbours has 2 Mn at 2.43 Å and 10 Al at 2.77 to 2.93 Å. By the cell's stress and the host's bulk modulus, each atom of Ga would hardly change the crystal's volume, by −0.2 Å³. The Ga has next to no moment. It leaves the crystal's net moment as it is.", "On Al2 the Ga would change the volume by +0.3 Å³, and has 3 Mn at 2.67 to 2.74 Å, 1 Si at 2.73 Å and 9 Al at 2.77 to 2.91 Å. On Si it would change the volume by +4.9 Å³, and has 6 Mn at 2.48 Å and 6 Al at 2.68 Å. On Mn it would change the volume by +4.9 Å³, and has 8 Al at 2.51 to 2.79 Å, 2 Mn at 2.55 Å and 2 Si at 2.55 Å.", "No site between the atoms was calculated. Each cell was relaxed again after the Ga had been pushed 0.3 Å off its place, so that no symmetry could hold it. That gained no more than 0.02 eV. A lower form may still have been missed. Zero-point motion and the entropy of vibrations are left out."]}, "run_times": {"this_property": ["Choice of a supercell: 2 s on 16 vCPUs (AMD EPYC).", "r²SCAN single point (26 atoms, 525 k-points, spin-polarised): 10 s on one H100 GPU.", "r²SCAN single point, 6 runs (spin-polarised): from 2.5 min to 8.8 min (both of those: 78 atoms, 175 k-points) on 16 vCPUs (AMD EPYC), summing to 29 min.", "r²SCAN relaxation in a fixed cell, 12 runs (78 atoms, 3×3×3 k-mesh, spin-polarised): from 28 s (3 steps) to 3.0 min (5 steps) on 16 vCPUs (AMD EPYC), summing to 23 min.", "Together these used 14 vCPU-hours and 10 s of an H100.", "Its runs, timed or not, include those on the perfect crystal, but not any shared ones behind its elements' energies and its competing phases."]}}